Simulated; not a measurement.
{"formula": "Rb2NpZrO6", "space_group": "Fm-3m", "property": "relaxed structure and formation energy", "method": {"name": "r²SCAN+U (U = 1 eV on Np)", "program": "dft", "known_error": "On 18 oxides and halides of Np and Pu in our tests, each left out of the fit of its elements' energies, it missed measured formation enthalpies by 0.04 eV per atom on average, but, partly against estimated enthalpies, it put some halides 0.05 to 0.27 too low."}, "notes": ["A learned potential took the relaxation's first steps, and DFT finished it. No distortion of lower symmetry was looked for, except any that an order of spins or orbitals brings, so the crystal may be unstable against one.", "The values with spin–orbit coupling rest on a further run, with no atom moved and the spins started along c. All the others leave it out.", "The hull is built from a list of measured and predicted phases of these elements, in the same method. Most of those were relaxed by a learned potential and then loosely by DFT, which in a few left the potential's cell as it was.", "The energies of the metals with a U, and of O₂, F₂ and Cl₂, each have a shift that is fitted to measured formation enthalpies.", "The formation energy is relative to bcc Rb, Np's fitted energy, ω-Zr (not its usual form) and O₂'s fitted energy.", "Our list of phases has no other structure of this formula, so none was compared.", "The moments on neptunium are the spins alone, without the orbital moment, which opposes the spin and is usually as large or larger. The real moments on neptunium, and their order, may be quite different, or they may vanish.", "Neptunium has no stable isotope, so this crystal is radioactive.", "Its gap is called direct or indirect in the zone of the magnetic cell, which is twice as large as the crystal's primitive cell and folds its bands.", "The formation energy isn't corrected for spin–orbit coupling.", "In our tests on NpO₂ and PuO₂, the gap in r²SCAN+U was 0.9 to 1.4 eV too narrow (against the measured gaps in McCleskey et al., J. Appl. Phys. 113, 013515, 2013).", "With spin–orbit coupling a gap in r²SCAN+U is usually too narrow, so it needn't be nearer the real one than the gap without.", "r²SCAN+U can choose the wrong magnetic order, or give one to a crystal that really has none."], "caution": "Some of these results are doubtful; see the notes after them.", "values": {"formation_energy_eV_per_atom": -2.966, "energy_above_hull_meV_per_atom": 45, "band_gap_eV": 2.59, "gap_is_direct": true, "least_direct_gap_eV": 2.59, "density_g_per_cm3": 6.63, "volume_Å3_per_atom": 14.9, "magnetic_order": "antiferromagnetic", "kind_of_order_is_decided_in_this_method": true, "net_moment_μB_per_formula_unit": 0.0, "band_gap_with_spin_orbit_eV": 2.31, "dimensions_of_bonding": 3, "is_polar": false, "nearest_neighbours_Å": {"Np–O": 2.09, "Zr–O": 2.12, "Rb–O": 2.98}, "neighbours": {"Rb": "12 O at 2.98 Å [RbO₁₂ cuboctahedron]", "Np": "6 O at 2.09 Å [NpO₆ octahedron]", "Zr": "6 O at 2.12 Å [ZrO₆ octahedron]", "O": "1 Np at 2.09 Å, 1 Zr at 2.12 Å and 4 Rb at 2.98 Å"}, "shortest_distances_of_other_pairs_Å": {"Rb–Np": 3.64, "Rb–Zr": 3.64}, "lowest_mixture_of_other_formulas": [{"formula": "Rb2NpO4", "space_group": "I4/mmm", "share_of_atoms": 0.7, "formation_energy_eV_per_atom": -2.655, "structure_is_from": "the Materials Project"}, {"formula": "ZrO2", "space_group": "P2_1/c", "share_of_atoms": 0.3, "formation_energy_eV_per_atom": -3.841, "structure_is_from": "the Materials Project"}], "energy_above_that_mixture_meV_per_atom": 45}, "structure": {"cell": {"a": 8.416}, "sites": [["Rb", "8c", 0.25, 0.25, 0.25], ["Np", "4a", 0, 0, 0], ["Zr", "4b", 0.5, 0.5, 0.5], ["O", "24e", 0.2478, 0, 0]], "relaxed_in": "r²SCAN+U (U = 1 eV on Np)", "before_relaxation": {"source": "a calculated one from the Alexandria database", "space_group": "Fm-3m", "cell": {"a": 8.505}, "sites": [["Rb", "8c", 0.25, 0.25, 0.25], ["Np", "4a", 0, 0, 0], ["Zr", "4b", 0.5, 0.5, 0.5], ["O", "24e", 0.2471, 0, 0]]}}, "notes_on_the_results": {"notes": ["Through its 6 O, Np shares corners with 6 Zr. Through its 6 O, Zr shares corners with 6 Np. That count leaves out Rb.", "Occupations of the f shells' natural orbitals, out of 1 for each spin, with U = 1 eV on Np: Np, majority 1.00, 0.35 × 3, 0.14 × 3 and minority 0.25 × 3, 0.13 × 3, 0.00. These 5f orbitals are found without spin–orbit coupling, which would mix them, so the real states are combinations of them.", "The electrons with a U may settle in several states, and this is the lowest that a search found in this cell."]}, "run_times": {"relaxation_and_ground_state": ["The learned potential PET-OMat, first guess at the structure, which DFT may not use (10 atoms): 7 s on 4 vCPUs (AMD EPYC).", "r²SCAN+U single point, 11 runs: from 5 s (10 atoms, 4×4×4 k-mesh, light settings) to 25 s (10 atoms, 8×8×8 k-mesh, spin-polarised) on 4 vCPUs (Intel Xeon), summing to 2.4 min.", "r²SCAN+U single point (20 atoms, 256 k-points, spin-polarised): 31 s on 16 vCPUs (Intel Xeon).", "r²SCAN+U search for the lowest filling of the orbitals, 2 runs (16 k-points, spin-polarised, light settings): 11 s (20 atoms) and 26 s (10 atoms) on 4 vCPUs (Intel Xeon).", "r²SCAN+U relaxation (10 atoms, 4×4×4 k-mesh, spin-polarised, 4 steps): 29 s on 4 vCPUs (Intel Xeon).", "r²SCAN+U single point with band energies, 2 runs (20 atoms, 256 k-points, spin-polarised): 59 s (bands at 39 k-points) and 72 s (bands at 35 k-points) on 16 vCPUs (Intel Xeon).", "r²SCAN+U single point with band energies (20 atoms, 25 k-points, bands at 9 k-points, spin-polarised): 30 s on 4 vCPUs (Intel Xeon).", "r²SCAN+U+SOC single point with band energies, 2 runs (20 atoms, 25 k-points): 1.9 min (bands at 9 k-points) and 13 min (with a search for the band edges over many further k-points) on 16 vCPUs (Intel Xeon).", "Together these used 5.1 vCPU-hours."]}}